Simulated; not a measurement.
{"formula": "Sc5Ge2", "space_group": "C2/c", "property": "a calculation that gave no result", "of": {"calculation": "a calculation of field gradients", "settings": {"element": "Sc", "spin_orbit": false}}, "method": {"name": "a calculation of field gradients, for the crystal as relaxed in r²SCAN", "program": "dft"}, "caution": "The crystal's structure or ground state is in some doubt; see the notes after the results.", "structure": {"cell": {"a": 14.504, "b": 5.775, "c": 7.338, "beta": 97.35}, "sites": [["Sc", "4e", 0, 0.1289, 0.25], ["Sc", "8f", 0.0932, 0.3725, 0.9226], ["Sc", "8f", 0.2238, 0.0782, 0.3211], ["Ge", "8f", 0.1041, 0.1845, 0.582]], "relaxed_in": "r²SCAN", "starting_structure": "a calculated one from the Alexandria database"}, "ground_state": {"method": "r²SCAN", "program": "dft", "energy_above_hull_meV_per_atom": 59, "magnetic_order": "antiferromagnetic", "kind_of_order_is_decided_in_this_method": false}, "notes_on_the_results": {"notes": ["The electrons settled in another state when they were calculated again.", "The remaining notes are on the crystal's structure and ground state.", "The magnetic order is undecided, since the lowest states are too close to rank with confidence. DFT often gives a metal weak moments that the real one lacks, so this one's may not be real.", "In its magnetic order, a distortion strains the crystal by up to 0.6% and shifts atoms by up to 0.05 Å, which is averaged out in the structure that is given."]}, "run_times": {"this_calculation": ["r²SCAN single point with electric field gradients, 2 runs (28 atoms, spin-polarised): 8.5 min (180 k-points) and 12 min (96 k-points) on 32 vCPUs (AMD EPYC).", "r²SCAN single point with electric field gradients (28 atoms, 96 k-points, spin-polarised): 6.0 min on 16 vCPUs (AMD EPYC).", "Together these used 13 vCPU-hours."]}}